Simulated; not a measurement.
{"formula": "Ba2Pt4Zn3Sn", "space_group": "P-4m2", "property": "relaxed structure and formation energy", "method": {"name": "r²SCAN", "program": "our DFT code", "known_error": "On alloys and other crystals with few anions or none in our tests, it missed measured formation enthalpies by 0.05 eV per atom and volumes by 1.5% on average. Its competing phases and elements may have used any of our builds. Put on one zero, their energies agreed within 0.13 meV per atom in nine of ten, but about one magnetic run in fifty ended in another state."}, "notes": ["A learned potential took the relaxation's first steps, and DFT finished it. No distortion of lower symmetry was looked for, except any that an order of spins or orbitals brings, so the crystal may be unstable against one.", "The values with spin–orbit coupling rest on a further run, with no atom moved. All the others leave it out. In our tests on six compounds, our DFT code and VASP differed by 0.01 eV per atom on average in the coupling's effect on the formation energy.", "The hull is built from a list of measured and predicted phases of these elements, in the same method. Most of those were relaxed by a learned potential and then loosely by DFT, which in a few left the potential's cell as it was.", "In our tests the cohesive energies of 22 transition metals missed by 0.4 eV per atom on average, and a compound carries its elements' errors in proportion.", "The states at the Fermi level are averaged over about 0.1 eV.", "A label such as Pt1 counts that element's sites, in the structure's order.", "The formation energy is relative to bcc Ba, fcc Pt, hcp Zn and grey Sn.", "Our list of phases has no other structure of this formula, so none was compared.", "r²SCAN puts grey tin, the reference for Sn, about 0.1 eV per atom too far below white tin, the metal (against the real difference in Mehl et al., arXiv:2010.07168). So a metal's formation energy can be about 0.1 eV too high for each Sn atom, as our fit to measured intermetallics also finds, with a wide scatter. That changes its energy above the hull only where elemental Sn is a competing phase."], "caution": "Some of these results are doubtful; see the notes after them.", "values": {"formation_energy_eV_per_atom": -0.718, "energy_above_hull_meV_per_atom": 75, "cohesive_energy_eV_per_atom": 4.16, "band_gap_eV": 0.0, "states_at_fermi_level_per_eV_per_atom": 0.43, "unenhanced_sommerfeld_coefficient_mJ_per_K2_per_mol_of_atoms": 1.01, "density_g_per_cm3": 10.56, "volume_Å3_per_atom": 21.53, "magnetic_order": "none", "formation_energy_with_spin_orbit_eV_per_atom": -0.684, "band_gap_with_spin_orbit_eV": 0.0, "states_at_fermi_level_with_spin_orbit_per_eV_per_atom": 0.43, "dimensions_of_bonding": 3, "is_polar": false, "nearest_neighbours_Å": {"Pt–Zn": 2.59, "Pt–Sn": 2.66, "Ba–Pt": 3.37}, "neighbours": {"Ba": "8 Pt (4 at 3.37 and 4 at 3.47 Å), 6 Zn (4 at 3.40 and 2 at 3.61 Å) and 2 Sn at 3.61 Å", "Pt1 and Pt2": "4 Zn at 2.59 Å, 4 Pt at 3.17 Å and 4 Ba at 3.37 Å [distorted cuboctahedron]", "Pt3": "3 Zn (1 at 2.62 and 2 at 2.66 Å), 2 Sn at 2.66 Å and 4 Ba at 3.47 Å", "Zn1": "4 Pt at 2.66 Å, 4 Sn at 3.17 Å and 4 Ba at 3.61 Å [distorted cuboctahedron]", "Zn2": "5 Pt (4 at 2.59 and 1 at 2.62 Å) and 4 Ba at 3.40 Å", "Sn": "4 Pt at 2.66 Å, 4 Zn at 3.17 Å and 4 Ba at 3.61 Å [distorted cuboctahedron]"}, "lowest_mixture_of_other_formulas": [{"formula": "BaPt3Zn2", "space_group": "P6/mmm", "share_of_atoms": 0.45, "formation_energy_eV_per_atom": -0.799, "structure_is_from": "Alexandria"}, {"formula": "BaPtSn", "space_group": "P2_13", "share_of_atoms": 0.3, "formation_energy_eV_per_atom": -0.963, "structure_is_by_analogy": true}, {"formula": "BaPt4Zn9", "space_group": "I4/mcm", "share_of_atoms": 0.175, "formation_energy_eV_per_atom": -0.542, "structure_is_by_analogy": true}, {"formula": "BaPt2Zn3", "space_group": "Cmcm", "share_of_atoms": 0.075, "formation_energy_eV_per_atom": -0.664, "structure_is_from": "Alexandria"}], "energy_above_that_mixture_meV_per_atom": 75}, "structure": {"cell": {"a": 4.489, "c": 10.684}, "sites": [["Ba", "2g", 0, 0.5, 0.2353], ["Pt", "1a", 0, 0, 0], ["Pt", "1b", 0.5, 0.5, 0], ["Pt", "2g", 0, 0.5, 0.6335], ["Zn", "1c", 0.5, 0.5, 0.5], ["Zn", "2g", 0, 0.5, 0.8789], ["Sn", "1d", 0, 0, 0.5]], "relaxed_in": "r²SCAN", "before_relaxation": {"source": "a calculated one from the Alexandria database", "space_group": "P-4m2", "cell": {"a": 4.512, "c": 10.879}, "sites": [["Ba", "2g", 0, 0.5, 0.2354], ["Pt", "1a", 0, 0, 0], ["Pt", "1b", 0.5, 0.5, 0], ["Pt", "2g", 0, 0.5, 0.6348], ["Zn", "1c", 0.5, 0.5, 0.5], ["Zn", "2g", 0, 0.5, 0.8775], ["Sn", "1d", 0, 0, 0.5]]}}, "notes_on_the_results": {"notes": ["In a separate calculation of its elastic constants at 0 K, a strain lowered the structure's energy, so it came out mechanically unstable. These values are for it undistorted.", "No lower state came from starting with parallel or opposed spins."]}, "run_times": {"relaxation_and_ground_state": ["The learned potential PET-MAD, first guess at the structure, which DFT may not use (10 atoms): 13 s on 4 vCPUs (AMD EPYC).", "Our DFT code, r²SCAN single point, 8 runs: from 26 s (10 atoms, 144 k-points, light settings) to 1.7 min (20 atoms, 72 k-points, spin-polarised, light settings) on 4 vCPUs (Intel Xeon), summing to 6.5 min.", "Our DFT code, r²SCAN single point, 2 runs (20 atoms, 72 k-points, spin-polarised, light settings): 21 to 26 s each on 16 vCPUs.", "Our DFT code, r²SCAN relaxation (10 atoms, 192 k-points, 6 steps): 13 s on 16 vCPUs (AMD EPYC).", "Our DFT code, r²SCAN single point with band energies (10 atoms, 196 k-points, bands at 121 k-points): 12 s on 16 vCPUs (AMD EPYC).", "Our DFT code, r²SCAN single point with density of states (10 atoms, 147 k-points, 1,176-point k-mesh for the density of states): 29 s on 16 vCPUs (AMD EPYC).", "Our DFT code, r²SCAN+SOC single point with density of states (10 atoms, 147 k-points, 1,176-point k-mesh for the density of states): 40 s on 16 vCPUs (AMD EPYC).", "Together these used 64 vCPU-minutes."]}}